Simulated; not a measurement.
{"formula": "C14H8Mn2MoN12", "space_group": "P-1", "property": "Bader charges", "method": {"name": "r²SCAN+rVV10, with Bader's analysis of the density", "program": "our DFT code", "known_error": "In our tests on over 100 crystals, our DFT code's and VASP's mean charges of an element differed by 0.01 e in the median, and by about 0.3 e at most, in perchlorates, where our DFT code's match a calculation with all the electrons."}, "notes": ["Sites are numbered by element in the order of the structure's list, and are given only where an element's atoms differ by 0.05 e or more.", "A Bader charge is not an oxidation state: in a salt it's usually smaller, and in an alloy it also counts how the atoms share the space.", "Our own script averages the atoms' charges, and gives any maximum of the density on a bond between two like atoms of a non-metal or metalloid to those atoms.", "The remaining notes are on the crystal's structure and ground state.", "Without a U, the gap in r²SCAN+rVV10 of a compound with moments on an open d shell can be several times too narrow.", "r²SCAN+rVV10 can choose the wrong magnetic order, or give one to a crystal that really has none."], "caution": "The crystal's structure or ground state is in some doubt; see the notes after the results.", "values": {"mean_charges_e": {"Mn": 1.55, "Mo": 1.87, "C": 0.75, "N": -1.44, "H": 0.23}, "charges_of_unlike_sites_e": {"C1": 0.43, "C2": 1.08, "C3": 0.39, "C4": 0.38, "C5": 0.38, "C6": 1.1, "C7": 0.87, "C8": 0.84, "C9": 0.84, "C10": 0.84, "C11": 0.86, "C12": 0.81, "C13": 0.83, "C14": 0.85, "N1": -1.37, "N2": -1.37, "N3": -1.33, "N4": -1.51, "N5": -1.35, "N6": -1.49, "N7": -1.43, "N8": -1.51, "N9": -1.46, "N10": -1.48, "N11": -1.5, "N12": -1.49, "H1": 0.11, "H2": 0.14, "H3": 0.15, "H4": 0.55, "H5": 0.11, "H6": 0.48, "H7": 0.13, "H8": 0.15}, "mean_basin_volumes_Å3": {"Mn": 12.2, "Mo": 10.4, "C": 9.9, "N": 18.8, "H": 5.5}}, "structure": {"cell": {"a": 9.714, "b": 9.786, "c": 10.755, "alpha": 95.07, "beta": 104.51, "gamma": 102.31}, "sites": [["Mn", "2i", 0.1151, 0.2334, 0.4726], ["Mn", "2i", 0.3467, 0.7161, 0.1972], ["Mo", "2i", 0.426, 0.7348, 0.7127], ["C", "2i", 0.0124, 0.6205, 0.1955], ["C", "2i", 0.0314, 0.6821, 0.0109], ["C", "2i", 0.0591, 0.97, 0.2492], ["C", "2i", 0.0707, 0.9338, 0.3707], ["C", "2i", 0.127, 0.3986, 0.8819], ["C", "2i", 0.1604, 0.1203, 0.7321], ["C", "2i", 0.2095, 0.772, 0.6761], ["C", "2i", 0.2742, 0.5368, 0.633], ["C", "2i", 0.3569, 0.7321, 0.5064], ["C", "2i", 0.3766, 0.1667, 0.137], ["C", "2i", 0.3995, 0.2502, 0.3738], ["C", "2i", 0.3728, 0.7272, 0.8951], ["C", "2i", 0.4691, 0.9608, 0.7235], ["C", "2i", 0.4789, 0.4373, 0.2321], ["N", "2i", 0.068, 0.1228, 0.6188], ["N", "2i", 0.0873, 0.0645, 0.8131], ["N", "2i", 0.1123, 0.3591, 0.9979], ["N", "2i", 0.0886, 0.7808, 0.6478], ["N", "2i", 0.1107, 0.6707, 0.1275], ["N", "2i", 0.1877, 0.4324, 0.5824], ["N", "2i", 0.2663, 0.1096, 0.0619], ["N", "2i", 0.298, 0.2389, 0.4144], ["N", "2i", 0.3228, 0.7247, 0.394], ["N", "2i", 0.3531, 0.7264, -0.0027], ["N", "2i", 0.4258, 0.5308, 0.2061], ["N", "2i", 0.4964, 0.9162, 0.2616], ["H", "2i", 0.0486, 0.6027, 0.2946], ["H", "2i", 0.0743, 0.7174, 0.9329], ["H", "2i", 0.1406, 0.0146, 0.2026], ["H", "2i", 0.1383, 0.0601, 0.9086], ["H", "2i", 0.1679, 0.939, 0.4478], ["H", "2i", 0.196, 0.3595, 0.0758], ["H", "2i", 0.2326, 0.4368, 0.8661], ["H", "2i", 0.2783, 0.1551, 0.7569]], "relaxed_in": "r²SCAN+rVV10", "starting_structure": "a measured one from the Crystallography Open Database"}, "ground_state": {"method": "r²SCAN+rVV10", "program": "our DFT code", "energy_above_hull_meV_per_atom": 297, "magnetic_order": "antiferromagnetic"}, "notes_on_the_results": {"notes": ["The basins leave out 7% of the cell, where the density is under 0.001 electrons per bohr³.", "The remaining notes are on the crystal's structure and ground state.", "The crystal's relaxation moved far from the starting structure."]}, "run_times": {"this_property": ["Our DFT code, r²SCAN+rVV10 single point with Bader charges (74 atoms, 48 k-points, spin-polarised): 6.3 min on 16 vCPUs (AMD EPYC)."]}}